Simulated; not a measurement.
{"formula": "RbLaTiO4", "space_group": "P4/nmm", "property": "Bader charges", "method": {"name": "r²SCAN, with Bader's analysis of the density", "program": "our DFT code", "known_error": "In our tests on over 100 crystals, our DFT code's and VASP's mean charges of an element differed by 0.01 e in the median, and by about 0.3 e at most, in perchlorates, where our DFT code's match a calculation with all the electrons."}, "notes": ["Sites are numbered by element in the order of the structure's list, and are given only where an element's atoms differ by 0.05 e or more.", "A Bader charge is not an oxidation state: in a salt it's usually smaller, and in an alloy it also counts how the atoms share the space.", "Our own script averages the atoms' charges, and gives any maximum of the density on a bond between two like atoms of a non-metal or metalloid to those atoms.", "The remaining notes are on the crystal's structure and ground state.", "The gap in r²SCAN is typically 20 to 30% too narrow, by our tests."], "structure": {"origin_choice": 2, "cell": {"a": 3.877, "c": 13.817}, "sites": [["Rb", "2c", 0.25, 0.25, 0.0942], ["La", "2c", 0.25, 0.25, 0.3978], ["Ti", "2c", 0.25, 0.25, 0.748], ["O", "2c", 0.25, 0.25, 0.5673], ["O", "2c", 0.25, 0.25, 0.8739], ["O", "4f", 0.75, 0.25, 0.2801]], "relaxed_in": "r²SCAN", "starting_structure": "a calculated one, made by putting other elements into a structure from the Materials Project or the Crystallography Open Database and relaxing it with the learned potential PET-OMat"}, "values": {"mean_charges_e": {"Rb": 0.84, "La": 2.12, "Ti": 2.27, "O": -1.31}, "charges_of_unlike_sites_e": {"O1": -1.41, "O2": -1.2, "O3": -1.31}, "mean_basin_volumes_Å3": {"Rb": 23.7, "La": 17.9, "Ti": 7.1, "O": 13.8}}, "ground_state": {"method": "r²SCAN", "program": "our DFT code", "energy_above_hull_meV_per_atom": 0, "magnetic_order": "none"}, "run_times": {"this_property": ["Our DFT code, r²SCAN single point with Bader charges (14 atoms, 196 k-points): 23 s on 4 vCPUs (Intel Xeon)."]}}